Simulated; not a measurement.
{"formula": "ScWN3", "space_group": "R3c", "property": "point defect", "of": {"defect": "W vacancy"}, "method": {"name": "r²SCAN supercell at one k-point, searched from several starting structures in PBEsol, relaxed in VASP, given its energies by single points in our DFT code, corrected for its size, and set against HSE06's band edges", "program": "VASP 6.6.1 for the supercells' structures, with our DFT code for their energies, our DFT code for the band edges and the permittivity, and pydefect 0.10.1 for the correction", "known_error": "This sort of defect wasn't checked systematically, but donors' levels deeper than 0.1 eV were 0.4 eV from measured ones on average, and anion vacancies' 0.6 eV; formation energies were 0.5 eV off for Schottky and Frenkel pairs, nearly all in halides, and a like calculation of neutral oxygen vacancies was 0.8 eV off. All those tests but the oxygen vacancies' had VASP's energies for the supercells, and not our DFT code's. The cells weren't relaxed again in our DFT code, which would usually change the energies only slightly. A capture's relaxation and emission peak are more sensitive to that."}, "notes": ["Charges from +2 to −6 were calculated, in a supercell of 80 atoms whose images lie 10.6 Å apart. There, at one mean-value k-point, away from Γ, VASP relaxed 41 defect structures with PBEsol, and then, with r²SCAN, the best at each charge that the defect held. A relaxation stops, often at its first step in the second functional, once it is predicted to gain under 4 meV more in the first or 8 meV in the second, and that gain is counted. One that runs out of steps may have up to 50 meV left. The size correction (after Kumagai and Oba) uses a static permittivity of 23 to 90 by axis.", "The remaining notes are on the crystal's structure and ground state.", "The gap in r²SCAN is typically 20 to 30% too narrow, by our tests.", "With spin–orbit coupling a gap in r²SCAN is usually too narrow, so it needn't be nearer the real one than the gap without."], "caution": "Some of these results are doubtful; see the notes after them.", "values": {"host_band_gap_eV": 2.44, "stable_charges": [2, -6], "further_charges_may_be_stable": true, "transition_levels": [{"charges": "+2/-6", "above_valence_band_eV": 1.83, "below_conduction_band_eV": 0.61}], "formation_energy_with_fermi_level_at_valence_band_top_eV": {"+2": 0.73, "+1": 3.02, "0": 4.74, "-4": 12.36, "-5": 14.36, "-6": 15.35}, "formation_energy_with_fermi_level_in_mid_gap_eV": 3.17, "growth_for_these_energies": {"chemical_potentials_from_elements_at_0_K_eV": {"W": -1.4}, "in_equilibrium_with": ["the phases into which the crystal would decompose, in its place", "solid W₂N₃ from the Materials Project"]}, "capture_of_a_carrier": {"charge_before": 1, "captures": "hole", "zero_phonon_line_eV": 2.29, "relaxation_energy_eV": null, "mean_phonon_energy_meV": null, "huang_rhys_factor": null, "classical_barrier_to_nonradiative_capture_eV": null, "emission_peak_if_radiative_eV": null, "emission_width_at_300_K_eV": null}}, "structure": {"cell": {"a": 5.318, "c": 14.16}, "sites": [["Sc", "6a", 0, 0, 0], ["W", "6a", 0, 0, 0.2207], ["N", "18b", 0.0545, 0.3402, 0.2782]], "relaxed_in": "r²SCAN", "starting_structure": "a calculated one from the Alexandria database"}, "ground_state": {"method": "r²SCAN", "program": "our DFT code", "energy_above_hull_meV_per_atom": 49, "magnetic_order": "none"}, "notes_on_the_results": {"notes": ["Aligned by the mean electrostatic potential, HSE06's valence-band top lies 0.42 eV below r²SCAN's, and its conduction-band bottom 0.27 eV above r²SCAN's, whose gap is 1.75 eV with the supercell's settings. These values leave out spin–orbit coupling, which narrows the ground state's gap by 0.11 eV. Unless it is said below, a deep level stays put while those edges move, so its depth changes by that edge's shift.", "The formation energies and levels are from single points in our DFT code with r²SCAN, at the same k-point, on the structures that VASP relaxed: the perfect cell's and the defect's at charges of +2, +1, 0, −1, −2, −3, −4, −5 and −6. The elements' energies are our DFT code's too, as the chemical potentials are. The structures, the spins, the orbitals that decide which states count and the relaxation that follows a capture are VASP's. So are r²SCAN's own gap and band edges above.", "At a charge of −6, its 6 nearest N (at first 1.87 to 2.24 Å away) move about 0.2 Å outwards. At a charge of +2, one N atom nearby moves 2.3 Å, into the empty site, and then has 2 N at 1.18 Å.", "At a charge of 0 it or the atoms near it can rearrange, but the best such structure that was found misses being stable by 0.35 eV where it comes nearest: one N atom nearby moves 1.9 Å, into the empty site, and then has 2 N at 1.30 to 1.34 Å.", "By these energies the crystal can't form from N₂ at 1000 K and 1 bar (−1.03 eV for N), so, of the growths that its competing phases allow, the one that needs the least of that gas is taken, whether or not it is the best. These energies put the crystal 48 meV per atom above its competing phases of other formulas, so it is taken as level with them, which narrows the chemical potentials' range or fixes them.", "At a charge of +1 the defect can capture a hole from the valence-band top, which frees 2.29 eV. The energy that the atoms then give to phonons is uncertain, since before they move the captured carrier may lie partly in a band, so it isn't given, and nor is what follows from it. Any error in HSE06's gap passes into these energies. This capture is at the level (+2/+1), 2.29 eV above the valence-band top and 0.15 eV below the conduction-band bottom. That isn't among the levels above, since the state at a charge of +1 misses being stable by 0.46 eV where it comes nearest. In that state, with one unpaired electron and 71% of the atoms' spin on three N, one N atom nearby moves 2.1 Å, into the empty site, and then has 2 N at 1.25 to 1.27 Å.", "At a charge of −4 or above, the vacancy's holes can bond the anions around it in many ways. So further starting structures brought those anions together, or moved one towards the empty site. The most promising new structures, if any, were also relaxed in r²SCAN, and count where it finds them clearly lower. A still lower one isn't ruled out. At a charge of −6 the correction for the cell's size is 1.2 eV. It takes the charge as a point, and hasn't been tested here at so high a charge, so what rests on that state is less sure than usual.", "With the Fermi level at the valence-band top, N on W's site and a distant vacancy of N together may cost less, so there this vacancy may turn into such a pair. With the Fermi level at the valence-band top, Sc on W's site and a distant vacancy of Sc together may cost less, so there this vacancy may turn into such a pair.", "Only the nearest neighbours are listed, so longer bonds may be left out. HSE06 often makes so wide a gap too narrow, by a few tenths of an eV or, in the widest, by over 2 eV, so levels may lie further from one edge or both than is given, and one just inside the true gap may be missed. The edges' error also passes into the formation energies of charged states, and of those with a shallow or localised carrier.", "Separate calculations, on this crystal or similar ones, suggest that, at a charge of −1 or −2, the vacancy may have a lower structure than this search found, in which an atom of another element has left its own site for the empty one. So the values that this is estimated to change most aren't given, and others may be off by some tenths of an eV. The other values and notes are for the structures that were found, which may persist behind a barrier that wasn't calculated."]}, "run_times": {"this_property": ["Our DFT code, r²SCAN single point (10 atoms, 108 k-points): 9 s on 4 vCPUs (AMD EPYC).", "Our DFT code, HSE06 single point with band energies (10 atoms, 108 k-points, bands at 4 k-points): 41 s on 16 vCPUs (AMD EPYC).", "Our DFT code, r²SCAN single point with band energies (10 atoms, 196 k-points, bands at 4 k-points): 10 s on 4 vCPUs (AMD EPYC).", "Our DFT code, r²SCAN DFPT Γ-point phonons, permittivity and Born charges with their ground state (10 atoms, 5×5×5 k-mesh, further k-points of its own for the field's response): 23 s on 16 vCPUs (AMD EPYC).", "pydefect, finite-size charge corrections, 50 runs: 2 to 3 s each on 4 vCPUs, summing to 1.9 min.", "Our DFT code, r²SCAN single point, 10 runs (1 k-point): from 26 s (79 atoms, charged cell) to 59 s (79 atoms, spin-polarised, charged cell) on 4 vCPUs (Intel Xeon), summing to 6.8 min.", "Its runs, timed or not, include those on the perfect crystal, and any on an element, but not those behind its hull of competing phases."]}}